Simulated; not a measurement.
{"formula": "La4SnBi2", "space_group": "I-42d", "property": "surface energy and work function", "of": {"face": "(1 1 0)", "termination": "half a plane of La, with Bi at 0.84 Å beneath it as cut"}, "method": {"name": "r²SCAN+rVV10 on a slab", "program": "dft", "known_error": "In our r²SCAN tests on four faces of Fe and Ni, work functions were 0.25 to 1.0 eV too low, and Fe's mean surface energy matched measurement; other magnets' are untested."}, "notes": ["The slab was started in the crystal's magnetic order, and no other was tried at the face.", "The surface stress is rough: in our test on one face of a metal, it went from 0.8 to 1.9 N/m with the mesh and the thickness.", "The cut leaves half of one plane on each side, and a face that ends in a whole plane can have very different values.", "The slab is bare and stoichiometric. A learned potential (PET-OMat) chose its cut and starting positions, from which r²SCAN+rVV10 relaxed it. A reconstruction may have been missed, and no other thickness was tried.", "The values leave out spin–orbit coupling."], "caution": "Some of these results are doubtful; see the notes after them.", "structure": {"cell": {"a": 9.815, "c": 9.87}, "sites": [["La", "16e", 0.069, 0.1826, 0.3006], ["Sn", "4a", 0, 0, 0], ["Bi", "8d", 0.3783, 0.25, 0.125]], "relaxed_in": "r²SCAN+rVV10", "starting_structure": "a calculated one from the Materials Project", "slab": {"atoms": 56, "thickness_A": 13.9, "surface_cell": {"a": 8.52, "b": 16.35, "gamma": 100.3}}}, "values": {"surface_energy_J_per_m2": 1.08, "work_function_eV": 2.91, "tensile_surface_stress_averaged_over_directions_N_per_m": 0.6, "outer_atoms_move_out_from_slab_middle_A": {"La": {"least": -0.32, "greatest": -0.05}}}, "ground_state": {"method": "r²SCAN+rVV10", "program": "dft", "energy_above_hull_meV_per_atom": 7, "magnetic_order": "ferromagnetic"}, "notes_on_the_results": {"notes": ["Relaxing forms new La–Bi bonds of 3.21 Å in place of severed ones.", "It moves La atoms by up to 1.9 Å, so the values are of a face that has rearranged, and may no longer end as it was cut.", "The cut breaks 11.7 La–Bi (3.27 to 3.56 Å), 5.8 La–Sn (3.23 to 3.53 Å) and 4.4 La–La (3.71 to 3.84 Å) bonds per nm², for the two new faces together.", "Another cut of this face gives 1.01 J/m², as the mean of its two sides.", "The remaining notes are on the crystal's structure and ground state.", "DFT often gives a metal weak moments that the real one lacks, so this one's may not be real."]}, "run_times": {"this_property": ["The learned potential PET-OMat, first guess at the structure, which DFT may not use (14 atoms): 7 s on 4 vCPUs (Intel Xeon).", "The learned potential PET-OMat, screening and relaxations of candidate slabs, 4 runs (at most 96 atoms): from 48 s (1 face) to 2.3 min (12 faces) on 16 vCPUs, summing to 5.2 min.", "r²SCAN+rVV10 relaxation in a fixed cell, 5 runs (spin-polarised, cell with vacuum): from 4.3 min (42 atoms, 16 k-points, 5 steps) to 19 min (42 atoms, 16 k-points, 6 steps) on 16 vCPUs, summing to 41 min.", "r²SCAN+rVV10 relaxation in a fixed cell, 3 runs (56 atoms, 15 k-points, spin-polarised, cell with vacuum, 5 steps): 4.5 to 16 min each on 32 vCPUs, summing to 28 min.", "r²SCAN+rVV10 single point, 7 runs (spin-polarised): from 3.4 min (14 atoms, 490 k-points) to 17 min (42 atoms, 36 k-points, cell with vacuum) on 16 vCPUs, summing to 54 min.", "r²SCAN+rVV10 single point (14 atoms, 490 k-points, spin-polarised): 10 s on one H100 GPU.", "r²SCAN+rVV10 single point, 5 runs (spin-polarised): from 5.2 min (28 atoms, 280 k-points) to 10 min (56 atoms, 28 k-points, cell with vacuum) on 32 vCPUs, summing to 40 min.", "Together these used 63 vCPU-hours and 10 s of an H100.", "These runs were for 8 cuts of its faces together."]}}